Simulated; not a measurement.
{"formula": "Sc4CoIn", "space_group": "Immm", "property": "Bader charges", "method": {"name": "r²SCAN, with Bader's analysis of the density", "program": "our DFT code", "known_error": "In our tests on over 100 crystals, our DFT code's and VASP's mean charges of an element differed by 0.01 e in the median, and by about 0.3 e at most, in perchlorates, where our DFT code's match a calculation with all the electrons."}, "notes": ["Sites are numbered by element in the order of the structure's list, and are given only where an element's atoms differ by 0.05 e or more.", "A Bader charge is not an oxidation state: in a salt it's usually smaller, and in an alloy it also counts how the atoms share the space.", "Our own script averages the atoms' charges, and gives any maximum of the density on a bond between two like atoms of a non-metal or metalloid to those atoms.", "Electrons between the atoms, as in an electride, count as an atom's unless the density has a maximum there.", "The remaining notes are on the crystal's structure and ground state.", "r²SCAN puts the magnetic metals Cr, Fe and Co too low in energy beside many of their compounds, so one that has been made can seem unstable, most of all where that element is among its competing phases."], "caution": "The crystal's structure or ground state is in some doubt; see the notes after the results.", "structure": {"cell": {"a": 5.353, "b": 6.683, "c": 14.28}, "sites": [["Sc", "4g", 0, 0.2888, 0], ["Sc", "4i", 0, 0, 0.1749], ["Sc", "8l", 0, 0.2589, 0.3829], ["Co", "4e", 0.2598, 0, 0], ["In", "4j", 0.5, 0, 0.3051]], "relaxed_in": "r²SCAN", "starting_structure": "a calculated one from the Alexandria database"}, "values": {"mean_charges_e": {"Sc": 1.23, "Co": -2.41, "In": -2.51}, "charges_of_unlike_sites_e": {"Sc1": 1.01, "Sc2": 1.35, "Sc3": 1.28}, "mean_basin_volumes_Å3": {"Sc": 14.6, "Co": 25.0, "In": 44.4}}, "ground_state": {"method": "r²SCAN", "program": "our DFT code", "energy_above_hull_meV_per_atom": 18, "magnetic_order": "antiferromagnetic"}, "notes_on_the_results": {"notes": ["The remaining notes are on the crystal's structure and ground state.", "The crystal's relaxation began in space group C2/c with 12 atoms in the primitive cell, and ended within 0.03 Å of the higher symmetry of space group Immm.", "DFT often gives a metal weak moments that the real one lacks, so this one's may not be real.", "Against the structure on which the magnetic orders were first compared, the lowest one's relaxation strains the crystal by up to 16.1% and shifts atoms by up to 0.60 Å."]}, "run_times": {"this_property": ["Our DFT code, r²SCAN single point with Bader charges, 2 runs (24 atoms, 192 k-points, spin-polarised): 4.0 to 4.9 min each on 16 vCPUs (AMD EPYC)."]}}